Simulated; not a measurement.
{"formula": "K2AgYbCl6", "space_group": "R-3m", "property": "band gap", "method": {"name": "HSE06, without phonons or spin–orbit coupling", "program": "dft", "known_error": "We have no test on such magnets, and in our tests on 44 magnetic insulators of 3d metals HSE06 missed the measured gap by 0.7 eV on average."}, "notes": ["Whether the gap is direct is judged in the zone of the magnetic cell, which is twice as large as the crystal's primitive cell and folds its bands.", "Spin–orbit coupling, which is left out, splits a partly filled f shell, and may change this gap markedly.", "The remaining notes are on the crystal's structure and ground state.", "r²SCAN binds trivalent Yb too weakly, by about 0.6 eV for each Yb atom beyond its usual error, and divalent YbCl₂ by 0.4, in our tests against measurement. It also puts Yb's filled 4f levels too high, which narrows the gap of a compound of divalent Yb or closes it.", "r²SCAN+rVV10 can choose the wrong magnetic order, or give one to a crystal that really has none."], "structure": {"cell": {"a": 7.379, "c": 18.011}, "sites": [["K", "6c", 0, 0, 0.2407], ["Ag", "3a", 0, 0, 0], ["Yb", "3b", 0, 0, 0.5], ["Cl", "18h", 0.1666, 0.8334, 0.5805]], "relaxed_in": "r²SCAN+rVV10", "starting_structure": "a guess, made by putting other elements into another crystal's structure, and relaxing or resizing it with learned potentials"}, "values": {"band_gap_eV": 2.55, "gap_type": "direct", "least_direct_gap_eV": 2.55, "band_gap_with_spin_orbit_eV": null, "sizes_of_the_largest_moments_within_atomic_spheres_μB": {"Yb": 0.98}}, "ground_state": {"method": "r²SCAN+rVV10", "program": "dft", "energy_above_hull_meV_per_atom": 53, "band_gap_eV": 0.15, "band_gap_with_spin_orbit_eV": 0.15, "magnetic_order": "antiferromagnetic"}, "notes_on_the_results": {"notes": ["HSE06 with spin–orbit coupling isn't set up here for magnets. The change that the coupling makes in r²SCAN+rVV10 would leave a gap of 2.55 eV, but what it does to this partly filled shell there needn't hold in HSE06.", "The remaining notes are on the crystal's structure and ground state.", "The crystal's relaxation began in space group Fm-3m with 10 atoms in the primitive cell, and didn't keep that symmetry."]}, "run_times": {"this_property": ["HSE06 single point with band energies, 2 runs (20 atoms, 16 k-points, bands at 3 k-points, spin-polarised): 8.5 to 16 min each on 16 vCPUs (Intel Xeon)."]}}